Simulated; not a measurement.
{"subject": "A step of wet etching: the Si–As bond of SiH₂(OH)–AsH₂, attacked in water by H₂O₂ with F⁻, as an oxidant, with 3 further water molecules", "context": "The cluster is a free molecule that stands for one site of arsenic-doped silicon, with no lattice to hold it. The etchant is met in buffered HF with H₂O₂. Clusters and etchants are crossed systematically, so this needn't be a workable etch, and one step's rate isn't a film's etch rate.", "cluster_smiles": "O[SiH2:1][AsH2:2]", "etchant_smiles": "[OH:3][OH:4].[F-]", "numbered_atoms": "1 is the centre, 2 leaves it, and 3 or an atom like it attacks, and parts from 4. Protons on N, O, S and halogens are free to move, so the names are of the starting forms.", "total_charge": -1, "method": {"search": "A learned potential (OrbMol-v2), with a correction for the solvent that we fitted to DFT, searched at random for the complexes, intermediates and saddles, with protons passing directly or by way of the other molecules. It kept only paths on which the named etchant breaks the named bond, though a water may bind the centre too, and which leave the cluster's other bonds whole. So an attack by another of the molecules, on another bond or on a capping group may be faster. Most of that search ran on a quicker network that we taught to copy the potential, which then refined the lowest. A further search sought only a 1,2-shift, in which the oxidant's O binds one end of the bond, and the other end moves on to it as the oxidant splits. All structures are closed shells, so no path by way of radicals, or of the solid's own electrons and holes, was searched.", "structures_and_vibrations": "B3LYP-D4 in PySCF, in a C-PCM continuum of water with SMD's radii (but at least 2 Å for metals), then converged the lowest candidates, followed each saddle downhill to both its ends by relaxations in short steps, and gave the vibrations, by differences of its forces. Its basis is def2-SVP on H to F, and def2-TZVP on heavier atoms without the main groups' f functions, with diffuse functions on N, chalcogens and halogens. Every structure, vibration and energy here is from DFT or beyond. ", "energies": "Final energies are single points by PySCF, in the def2-TZVPD basis with density fitting, in SMD's continuum of water at 25 °C, with SMD18's radii for Br and I and at least 2 Å for each metal. Elements past Kr have def2's scalar-relativistic core potentials, and there is no other relativity, no spin–orbit coupling and no counterpoise correction. The second continuum is C-PCM, with 1.2 times the van der Waals radii (1.32 Å for H, and at least 2.4 Å for metals) and no surface tensions. The values in a vacuum are on the same structures. There most ions with two or more negative charges don't bind their last electrons, which only the basis holds in. CCSD(T) is a composite estimate of its basis limit in a vacuum, with ωB97M-V's solvation energy added: Hartree–Fock in quadruple zeta, MP2's correlation extrapolated from triple and quadruple zeta (both by PySCF), and Psi4's DLPNO-CCSD(T) less its local MP2 in triple zeta, with its normal cut-offs, but for a tight one on pairs and looser ones on triples. The bases are jun-cc-pV(n+d)Z for H, B to F and Al to Cl, cc-pwCVnZ for the d block, and aug-cc-pwCVnZ less its highest diffuse shell for the heavier p block, with core potentials from Cu on. The d block's outer cores and the heavier p block's d shells are correlated, and other cores are frozen. On 14 small reactions of ours, the local approximation was 0.014 eV (0.6% of their mean size) from canonical CCSD(T) on average, and at most 0.04 eV (3%), and bound every complex a little too weakly.", "charges_and_bond_orders": "Charges, Wiberg's bond orders (both in intrinsic atomic orbitals) and frontier levels are ωB97M-V's in SMD. Atoms are numbered by their lines in that point's own structure, and angles are in degrees.", "free_energies": "A free energy adds to each method's energy the zero-point and thermal terms of a rigid rotor and harmonic oscillator, with Grimme's free-rotor entropy for soft modes, at 1 mol/L. Each state is the lowest arrangement that was found for it, with no symmetry number or entropy of conformers, so values are for one bond. Changes of conformer and of hydrogen bonds, the moves of protons away from an intermediate's centre or within the reactants' and products' complexes, and a metal's uptake of water are all taken to be fast.", "barriers_and_rates": "The barrier is the largest rise in free energy along the path, from the separate reactants, their complex, or any intermediate that is reached before that rise's top. B3LYP-D4, with estimated thermal terms, judges which minima off the path are so reached. But where such a minimum seemed deep enough to raise the barrier, and its way in lay within about 30 kJ/mol of that top, ωB97M-V at 25 °C settles it for all methods. Every method's barrier is along the path that is lowest by ωB97M-V, which needn't be its own lowest. Rates are Eyring's, with no tunnelling or recrossing. The continuum is that of pure water at 25 °C at every temperature, which is a rough stand-in for a hot or concentrated bath, and its own entropy is counted in the energy. Bringing molecules together costs a gas's entropy here, so a barrier from the separate reactants probably grows too fast with temperature, by roughly 15 kJ/mol in 100 K, and these rates give no reliable activation energy."}, "known_errors": "These calculations missed their check against measurements, in every method. On 31 measured rates of molecules in water, ωB97M-V's barriers are 13 kJ/mol (17%) off on average, which is over a hundredfold in rate. It orders 49 of 53 clearly different pairs of molecules' rates rightly, but its differences are about as far off as the measured ones are large. Against 19 etch rates of Si, Ge and their compounds, each taken as one site's barrier, it's 27 kJ/mol (30%) off, and orders only 16 of 21 clear pairs rightly, so it doesn't predict selectivities. Its 22 activation energies are 30 kJ/mol (51%) too low on average. No molecule tested an oxidation, fluoride's attack on Si, or any bond of Si or Ge but Si–O, and nothing tested HfO₂, ZrO₂, a low-k film or any III–V compound but AlN. In our oxidations by peroxides, ωB97M-V is on average 14 kJ/mol (about 12% of the barrier) above CCSD(T) at 100 highest saddles whose O–O is over 1.7 Å, by up to 49, but on average level with it at 292 shorter ones. So a barrier with a long O–O is probably too high, and its choice between two mechanisms with unlike O–O lengths is unreliable. The products' complex is the lowest oxidised form that was found, which may lie further steps beyond the last saddle. In our own tests, three new searches in place of the one, with an earlier and less thorough way of following them up, moved 102 barriers by 4 kJ/mol (6%) on average, 13 of them by over 10, and by at most 26. Converging and vibrating the structures again in a triple-zeta basis on every atom moved 21 smaller cases' barriers by 1.2 kJ/mol (1.4%) on average, and by at most 4. The forces leave out the grid's response. Adding it, on a finer grid, moved 34 structures' free energies by 0.3 kJ/mol on average (0.4% of a typical barrier), and by at most 3.", "separate_reactants": {"about": "The zero of every level is the cluster alone at 1 mol/L, and the etchant together with its waters at 1 mol/L, each in the continuum. That leaves out the coming together of F⁻ and H₂O₂ from a dilute bath, whose free energy is −6 kJ/mol by ωB97M-V at 1 mol/L, from three waters round each. The etchant's waters are arranged as in a further search, for forms with fewer hydrogen bonds, whose softer vibrations lower the free energy. ", "cluster": {"centre": "Si2", "centre's_charge": 0.97, "centre's_neighbours": [{"atoms": "Si2–As3", "group": "AsH₂, which leaves", "length_ang": 2.373, "bond_order": 0.99, "charge": -0.09}, {"atoms": "Si2–O1", "group": "OH", "length_ang": 1.666, "bond_order": 0.74, "charge": -0.91, "hydrogen_bonds_accepted": 0, "angle_from_the_leaving_atom": 115}, {"atoms": "Si2–H5", "group": "H", "length_ang": 1.487, "bond_order": 0.89, "charge": -0.18, "angle_from_the_leaving_atom": 108}, {"atoms": "Si2–H6", "group": "H", "length_ang": 1.481, "bond_order": 0.92, "charge": -0.17, "angle_from_the_leaving_atom": 110}], "highest_filled_eV": -9.138, "lowest_empty_eV": 1.042}, "etchant_with_its_waters": {"molecules": "H₂O₂ + F⁻ + 3 H₂O", "highest_filled_eV": -10.671, "imaginary_modes_counted_as_real_per_cm": ["10i"]}}, "mechanism": "oxidation in several steps", "lowest_path_found": [{"point": "the reactants' complex", "molecules": "AsSiH₅O + H₂O₂ + F⁻ + 3 H₂O", "free_energy_at_25_C_kJ_per_mol": {"ωB97M-V": 29.6, "PBE0-D3(BJ)": 21.1, "r²SCAN-D4": 20.0, "LC-ωPBE-D3(BJ)": 31.3, "ωB97M-V in C-PCM": 24.4}, "energy_without_thermal_terms_by_ωB97M-V_kJ_per_mol": -50.2, "centre": "Si2", "centre's_charge": 0.97, "centre's_neighbours": [{"atoms": "Si2–As3", "group": "AsH₂, which leaves", "length_ang": 2.382, "bond_order": 0.94, "charge": -0.1}, {"atoms": "Si2–O1", "group": "OH", "length_ang": 1.651, "bond_order": 0.77, "charge": -0.93, "hydrogen_bonds_accepted": 1, "angle_from_the_leaving_atom": 111}, {"atoms": "Si2–H11", "group": "H", "length_ang": 1.488, "bond_order": 0.9, "charge": -0.18, "angle_from_the_leaving_atom": 107}, {"atoms": "Si2–H12", "group": "H", "length_ang": 1.484, "bond_order": 0.91, "charge": -0.17, "angle_from_the_leaving_atom": 112}]}, {"point": "saddle 1", "what": "Between the two ends of its descents, Si2–F6 forms.", "unstable_mode_per_cm": "96i", "that_mode_mostly_changes": ["Si2–F6"], "free_energy_at_25_C_kJ_per_mol": {"ωB97M-V": 54.6, "PBE0-D3(BJ)": 59.8, "r²SCAN-D4": 52.2, "LC-ωPBE-D3(BJ)": 62.6, "ωB97M-V in C-PCM": 50.4}, "energy_without_thermal_terms_by_ωB97M-V_kJ_per_mol": -19.6, "centre": "Si2", "centre's_charge": 0.98, "centre's_neighbours": [{"atoms": "Si2–As3", "group": "AsH₂, which leaves", "length_ang": 2.377, "bond_order": 0.95, "charge": -0.11}, {"atoms": "Si2–O1", "group": "OH", "length_ang": 1.693, "bond_order": 0.69, "charge": -0.87, "hydrogen_bonds_accepted": 1, "angle_from_the_leaving_atom": 116}, {"atoms": "Si2–F6", "group": "F", "length_ang": 2.269, "bond_order": 0.15, "charge": -0.63, "hydrogen_bonds_accepted": 3, "angle_from_the_leaving_atom": 80}, {"atoms": "Si2–H11", "group": "H", "length_ang": 1.508, "bond_order": 0.86, "charge": -0.23, "angle_from_the_leaving_atom": 102}, {"atoms": "Si2–H12", "group": "H", "length_ang": 1.479, "bond_order": 0.89, "charge": -0.18, "angle_from_the_leaving_atom": 119}]}, {"point": "intermediate 1", "what": "an adduct", "molecules": "AsSiH₅OF⁻ + H₂O₂ + 3 H₂O", "free_energy_at_25_C_kJ_per_mol": {"ωB97M-V": 34.4, "PBE0-D3(BJ)": 32.1, "r²SCAN-D4": 28.7, "LC-ωPBE-D3(BJ)": 40.5, "ωB97M-V in C-PCM": 22.9}, "energy_without_thermal_terms_by_ωB97M-V_kJ_per_mol": -39.2, "centre": "Si2", "centre's_charge": 1.19, "centre's_neighbours": [{"atoms": "Si2–As3", "group": "AsH₂, which leaves", "length_ang": 2.607, "bond_order": 0.62, "charge": -0.34}, {"atoms": "Si2–O1", "group": "OH", "length_ang": 1.695, "bond_order": 0.67, "charge": -0.87, "hydrogen_bonds_accepted": 2, "angle_from_the_leaving_atom": 91}, {"atoms": "Si2–F6", "group": "F", "length_ang": 1.731, "bond_order": 0.44, "charge": -0.68, "hydrogen_bonds_accepted": 0, "angle_from_the_leaving_atom": 175}, {"atoms": "Si2–H11", "group": "H", "length_ang": 1.489, "bond_order": 0.86, "charge": -0.23, "angle_from_the_leaving_atom": 84}, {"atoms": "Si2–H12", "group": "H", "length_ang": 1.486, "bond_order": 0.86, "charge": -0.22, "angle_from_the_leaving_atom": 92}]}, {"point": "saddle 2", "what": "Between the two ends of its descents, Si2–As3 breaks.", "unstable_mode_per_cm": "72i", "that_mode_mostly_changes": ["Si2–As3"], "free_energy_at_25_C_kJ_per_mol": {"ωB97M-V": 38.0, "PBE0-D3(BJ)": 38.1, "r²SCAN-D4": 33.5, "LC-ωPBE-D3(BJ)": 50.7, "ωB97M-V in C-PCM": 20.0}, "energy_without_thermal_terms_by_ωB97M-V_kJ_per_mol": -38.2, "centre": "Si2", "centre's_charge": 1.35, "centre's_neighbours": [{"atoms": "Si2–As3", "group": "AsH₂, which leaves", "length_ang": 3.104, "bond_order": 0.27, "charge": -0.56}, {"atoms": "Si2–O1", "group": "OH", "length_ang": 1.649, "bond_order": 0.75, "charge": -0.91, "hydrogen_bonds_accepted": 1, "angle_from_the_leaving_atom": 85}, {"atoms": "Si2–F6", "group": "F", "length_ang": 1.665, "bond_order": 0.53, "charge": -0.63, "hydrogen_bonds_accepted": 0, "angle_from_the_leaving_atom": 171}, {"atoms": "Si2–H11", "group": "H", "length_ang": 1.471, "bond_order": 0.88, "charge": -0.2, "angle_from_the_leaving_atom": 72}, {"atoms": "Si2–H12", "group": "H", "length_ang": 1.471, "bond_order": 0.88, "charge": -0.2, "angle_from_the_leaving_atom": 84}]}, {"point": "intermediate 2", "what": "an intermediate with the bond broken and a new group on the centre", "molecules": "SiH₃OF + H₂O₂ + AsH₂⁻ + 3 H₂O", "free_energy_at_25_C_kJ_per_mol": {"ωB97M-V": 28.6, "PBE0-D3(BJ)": 30.5, "r²SCAN-D4": 23.8, "LC-ωPBE-D3(BJ)": 43.0, "ωB97M-V in C-PCM": 9.5}, "energy_without_thermal_terms_by_ωB97M-V_kJ_per_mol": -42.3, "centre": "Si2", "centre's_charge": 1.42, "centre's_neighbours": [{"atoms": "Si2–As3", "group": "AsH₂, which leaves", "length_ang": 3.683, "bond_order": 0.07, "charge": -0.66}, {"atoms": "Si2–O1", "group": "OH", "length_ang": 1.629, "bond_order": 0.8, "charge": -0.91, "hydrogen_bonds_accepted": 1, "angle_from_the_leaving_atom": 73}, {"atoms": "Si2–F6", "group": "F", "length_ang": 1.636, "bond_order": 0.59, "charge": -0.6, "hydrogen_bonds_accepted": 0, "angle_from_the_leaving_atom": 177}, {"atoms": "Si2–H11", "group": "H", "length_ang": 1.47, "bond_order": 0.89, "charge": -0.19, "angle_from_the_leaving_atom": 77}, {"atoms": "Si2–H12", "group": "H", "length_ang": 1.472, "bond_order": 0.88, "charge": -0.2, "angle_from_the_leaving_atom": 72}]}, {"point": "saddle 3", "what": "Between the two ends of its descents, As3–O5 forms, O4–O5 breaks, H10 moves from O1 to O7 and H18 moves from O7 to O4.", "unstable_mode_per_cm": "529i", "that_mode_mostly_changes": ["O4–O5", "As3–O5"], "free_energy_at_25_C_kJ_per_mol": {"ωB97M-V": 88.2, "PBE0-D3(BJ)": 80.2, "r²SCAN-D4": 41.2, "LC-ωPBE-D3(BJ)": 120.7, "ωB97M-V in C-PCM": 68.1}, "energy_without_thermal_terms_by_ωB97M-V_kJ_per_mol": 24.2, "centre": "Si2", "centre's_charge": 1.45, "centre's_neighbours": [{"atoms": "Si2–As3", "group": "AsH₂, which leaves", "length_ang": 4.843, "bond_order": 0, "charge": -0.65}, {"atoms": "Si2–O1", "group": "OH", "length_ang": 1.626, "bond_order": 0.82, "charge": -0.92, "hydrogen_bonds_accepted": 1, "angle_from_the_leaving_atom": 77}, {"atoms": "Si2–F6", "group": "F", "length_ang": 1.628, "bond_order": 0.6, "charge": -0.6, "hydrogen_bonds_accepted": 0, "angle_from_the_leaving_atom": 36}, {"atoms": "Si2–H11", "group": "H", "length_ang": 1.476, "bond_order": 0.88, "charge": -0.2, "angle_from_the_leaving_atom": 107}, {"atoms": "Si2–H12", "group": "H", "length_ang": 1.473, "bond_order": 0.89, "charge": -0.19, "angle_from_the_leaving_atom": 131}], "other_changing_bonds": [{"atoms": "As3–O5", "length_ang": 2.902, "bond_order": 0.17}, {"atoms": "O4–O5", "length_ang": 1.642, "bond_order": 0.87}], "other_imaginary_modes_counted_as_real_per_cm": ["48i"]}, {"point": "the products' complex", "molecules": "AsSiH₅O₂ + F⁻ + 4 H₂O", "free_energy_at_25_C_kJ_per_mol": {"ωB97M-V": -358.5, "PBE0-D3(BJ)": -342.1, "r²SCAN-D4": -353.8, "LC-ωPBE-D3(BJ)": -345.9, "ωB97M-V in C-PCM": -357.6}, "energy_without_thermal_terms_by_ωB97M-V_kJ_per_mol": -441.5, "centre": "Si2", "centre's_charge": 1.35, "centre's_neighbours": [{"atoms": "Si2–As3", "group": "AsH₂(O), which leaves", "length_ang": 3.18, "bond_order": 0, "charge": 0.6}, {"atoms": "Si2–O1", "group": "OH", "length_ang": 1.639, "bond_order": 0.79, "charge": -0.94, "hydrogen_bonds_accepted": 1}, {"atoms": "Si2–O5", "group": "O(As)", "length_ang": 1.65, "bond_order": 0.74, "charge": -0.94, "hydrogen_bonds_accepted": 1}, {"atoms": "Si2–H11", "group": "H", "length_ang": 1.481, "bond_order": 0.87, "charge": -0.2}, {"atoms": "Si2–H12", "group": "H", "length_ang": 1.48, "bond_order": 0.88, "charge": -0.2}]}], "barrier": {"at_25_C_kJ_per_mol": {"ωB97M-V": 88.2, "PBE0-D3(BJ)": 80.2, "r²SCAN-D4": 52.2, "LC-ωPBE-D3(BJ)": 120.7, "ωB97M-V in C-PCM": 68.1}, "range_over_the_methods_kJ_per_mol": 68.5, "that_range_as_percent_of_ωB97M-V's_barrier": 78, "by_ωB97M-V_it_runs": "from the separate reactants to saddle 3", "its_parts_by_ωB97M-V_kJ_per_mol": {"energy_in_a_vacuum": -16.6, "the_continuum": 40.8, "zero_point_energy": 4.3, "thermal_enthalpy": -3.4, "minus_T_times_entropy": 63.2}, "the_same_rise_by_the_structures'_B3LYP-D4_kJ_per_mol": 79.0}, "rates": [{"celsius": 25, "barrier_by_ωB97M-V_kJ_per_mol": 88.2, "log10_of_the_rate_per_second_with_1_mol_per_L_of_etchant_with_its_parts_together": {"ωB97M-V": -2.7, "PBE0-D3(BJ)": -1.3, "r²SCAN-D4": 3.6, "LC-ωPBE-D3(BJ)": -8.4, "ωB97M-V in C-PCM": 0.9}}, {"celsius": 80, "barrier_by_ωB97M-V_kJ_per_mol": 99.8, "log10_of_the_rate_per_second_with_1_mol_per_L_of_etchant_with_its_parts_together": {"ωB97M-V": -1.9, "PBE0-D3(BJ)": -0.7, "r²SCAN-D4": 3.4, "LC-ωPBE-D3(BJ)": -6.7, "ωB97M-V in C-PCM": 1.1}}], "another_path": {"mechanism": "oxidation in several steps", "points": ["the reactants' complex", {"point": "saddle 4", "what": "Between the two ends of its descents, Si2–O4 forms and H15 moves from O4 to F6.", "unstable_mode_per_cm": "97i", "that_mode_mostly_changes": ["Si2–O4", "O4–H15", "F6–H15"], "free_energy_at_25_C_kJ_per_mol": {"ωB97M-V": 69.8, "PBE0-D3(BJ)": 66.7, "r²SCAN-D4": 61.2, "LC-ωPBE-D3(BJ)": 71.8, "ωB97M-V in C-PCM": 55.9}, "energy_without_thermal_terms_by_ωB97M-V_kJ_per_mol": 2.9, "centre": "Si2", "centre's_charge": 0.96, "centre's_neighbours": [{"atoms": "Si2–As3", "group": "AsH₂, which leaves", "length_ang": 2.391, "bond_order": 0.94, "charge": -0.12}, {"atoms": "Si2–O1", "group": "OH", "length_ang": 1.716, "bond_order": 0.64, "charge": -0.95, "hydrogen_bonds_accepted": 0, "angle_from_the_leaving_atom": 101}, {"atoms": "Si2–O4", "group": "O(O)", "length_ang": 2.287, "bond_order": 0.22, "charge": -0.45, "hydrogen_bonds_accepted": 2, "angle_from_the_leaving_atom": 85}, {"atoms": "Si2–H11", "group": "H", "length_ang": 1.485, "bond_order": 0.87, "charge": -0.2, "angle_from_the_leaving_atom": 119}, {"atoms": "Si2–H12", "group": "H", "length_ang": 1.476, "bond_order": 0.9, "charge": -0.18, "angle_from_the_leaving_atom": 115}], "other_changing_bonds": [{"atoms": "O4–H15", "length_ang": 1.221, "bond_order": 0.41}, {"atoms": "F6–H15", "length_ang": 1.128, "bond_order": 0.42}]}, {"point": "intermediate 3", "what": "an adduct", "molecules": "AsSiH₆O₃⁻ + HF + 3 H₂O", "free_energy_at_25_C_kJ_per_mol": {"ωB97M-V": 62.9, "PBE0-D3(BJ)": 55.1, "r²SCAN-D4": 45.9, "LC-ωPBE-D3(BJ)": 69.1, "ωB97M-V in C-PCM": 43.8}, "energy_without_thermal_terms_by_ωB97M-V_kJ_per_mol": -11.0, "centre": "Si2", "centre's_charge": 1.11, "centre's_neighbours": [{"atoms": "Si2–As3", "group": "AsH₂, which leaves", "length_ang": 2.567, "bond_order": 0.68, "charge": -0.35}, {"atoms": "Si2–O1", "group": "OH", "length_ang": 1.708, "bond_order": 0.65, "charge": -0.87, "hydrogen_bonds_accepted": 1, "angle_from_the_leaving_atom": 94}, {"atoms": "Si2–O4", "group": "O(O)", "length_ang": 1.808, "bond_order": 0.48, "charge": -0.55, "hydrogen_bonds_accepted": 1, "angle_from_the_leaving_atom": 172}, {"atoms": "Si2–H11", "group": "H", "length_ang": 1.495, "bond_order": 0.83, "charge": -0.22, "angle_from_the_leaving_atom": 89}, {"atoms": "Si2–H12", "group": "H", "length_ang": 1.49, "bond_order": 0.85, "charge": -0.23, "angle_from_the_leaving_atom": 90}]}, {"point": "saddle 5", "what": "Between the two ends of its descents, H17 moves from O8 to O7, H19 moves from O7 to O1 and H20 moves from F6 to O8.", "unstable_mode_per_cm": "753i", "that_mode_mostly_changes": ["O8–H17", "O7–H17"], "free_energy_at_25_C_kJ_per_mol": {"ωB97M-V": 89.9, "PBE0-D3(BJ)": 76.0, "r²SCAN-D4": 67.8, "LC-ωPBE-D3(BJ)": 86.3, "ωB97M-V in C-PCM": 84.6}, "energy_without_thermal_terms_by_ωB97M-V_kJ_per_mol": 26.2, "centre": "Si2", "centre's_charge": 1.0, "centre's_neighbours": [{"atoms": "Si2–As3", "group": "AsH₂, which leaves", "length_ang": 2.421, "bond_order": 0.87, "charge": -0.18}, {"atoms": "Si2–O1", "group": "OH", "length_ang": 1.812, "bond_order": 0.5, "charge": -0.88, "hydrogen_bonds_accepted": 1, "angle_from_the_leaving_atom": 92}, {"atoms": "Si2–O4", "group": "O(O)", "length_ang": 1.844, "bond_order": 0.49, "charge": -0.59, "hydrogen_bonds_accepted": 0, "angle_from_the_leaving_atom": 94}, {"atoms": "Si2–H11", "group": "H", "length_ang": 1.495, "bond_order": 0.85, "charge": -0.21, "angle_from_the_leaving_atom": 115}, {"atoms": "Si2–H12", "group": "H", "length_ang": 1.493, "bond_order": 0.87, "charge": -0.22, "angle_from_the_leaving_atom": 119}], "other_changing_bonds": [{"atoms": "O1–H19", "length_ang": 1.416, "bond_order": 0.27}, {"atoms": "F6–H20", "length_ang": 1.336, "bond_order": 0.26}, {"atoms": "O7–H17", "length_ang": 1.185, "bond_order": 0.44}, {"atoms": "O7–H19", "length_ang": 1.072, "bond_order": 0.58}, {"atoms": "O8–H17", "length_ang": 1.233, "bond_order": 0.4}, {"atoms": "O8–H20", "length_ang": 1.07, "bond_order": 0.58}], "other_imaginary_modes_counted_as_real_per_cm": ["7i"]}, {"point": "intermediate 4", "what": "an adduct", "molecules": "AsSiH₇O₃ + F⁻ + 3 H₂O", "free_energy_at_25_C_kJ_per_mol": {"ωB97M-V": 53.6, "PBE0-D3(BJ)": 51.7, "r²SCAN-D4": 47.6, "LC-ωPBE-D3(BJ)": 56.2, "ωB97M-V in C-PCM": 49.0}, "energy_without_thermal_terms_by_ωB97M-V_kJ_per_mol": -18.0, "centre": "Si2", "centre's_charge": 0.95, "centre's_neighbours": [{"atoms": "Si2–As3", "group": "AsH₂, which leaves", "length_ang": 2.399, "bond_order": 0.93, "charge": -0.13}, {"atoms": "Si2–O1", "group": "OH₂", "length_ang": 2.018, "bond_order": 0.34, "charge": -0.75, "hydrogen_bonds_accepted": 0, "angle_from_the_leaving_atom": 89}, {"atoms": "Si2–O4", "group": "O(O)", "length_ang": 1.79, "bond_order": 0.54, "charge": -0.58, "hydrogen_bonds_accepted": 0, "angle_from_the_leaving_atom": 99}, {"atoms": "Si2–H11", "group": "H", "length_ang": 1.484, "bond_order": 0.88, "charge": -0.19, "angle_from_the_leaving_atom": 115}, {"atoms": "Si2–H12", "group": "H", "length_ang": 1.482, "bond_order": 0.89, "charge": -0.19, "angle_from_the_leaving_atom": 120}], "imaginary_modes_counted_as_real_per_cm": ["75i", "13i"]}, {"point": "saddle 6", "what": "Between the two ends of its descents, As3–O5 forms, Si2–As3 breaks, O4–O5 breaks and H10 moves from O1 to O4.", "unstable_mode_per_cm": "423i", "that_mode_mostly_changes": ["O4–O5", "As3–O5"], "free_energy_at_25_C_kJ_per_mol": {"ωB97M-V": 87.2, "PBE0-D3(BJ)": 68.7, "r²SCAN-D4": 35.5, "LC-ωPBE-D3(BJ)": 107.9, "ωB97M-V in C-PCM": 68.9}, "energy_without_thermal_terms_by_ωB97M-V_kJ_per_mol": 20.6, "centre": "Si2", "centre's_charge": 1.12, "centre's_neighbours": [{"atoms": "Si2–As3", "group": "AsH₂, which leaves", "length_ang": 2.569, "bond_order": 0.62, "charge": -0.23}, {"atoms": "Si2–O1", "group": "OH", "length_ang": 1.779, "bond_order": 0.51, "charge": -0.83, "hydrogen_bonds_accepted": 1, "angle_from_the_leaving_atom": 170}, {"atoms": "Si2–O5", "group": "O(O)", "length_ang": 1.71, "bond_order": 0.65, "charge": -0.58, "hydrogen_bonds_accepted": 1, "angle_from_the_leaving_atom": 78}, {"atoms": "Si2–H11", "group": "H", "length_ang": 1.485, "bond_order": 0.86, "charge": -0.21, "angle_from_the_leaving_atom": 91}, {"atoms": "Si2–H12", "group": "H", "length_ang": 1.491, "bond_order": 0.85, "charge": -0.22, "angle_from_the_leaving_atom": 87}], "other_changing_bonds": [{"atoms": "As3–O5", "length_ang": 2.768, "bond_order": 0.14}, {"atoms": "O4–O5", "length_ang": 1.636, "bond_order": 0.83}]}, "the products' complex"], "barrier_at_25_C_kJ_per_mol": {"ωB97M-V": 89.9, "PBE0-D3(BJ)": 76.0, "r²SCAN-D4": 67.8, "LC-ωPBE-D3(BJ)": 107.9, "ωB97M-V in C-PCM": 84.6}}, "net_reaction": {"about": "That bond's reaction with the neutral reagent, between separate molecules in the continuum with no explicit water, each at 1 mol/L but for water, which is pure. The path's own products may differ from these, as by taking up water. Against eight measured equilibria, ωB97M-V's net reactions are 28 kJ/mol (109%) too favourable for the four in which HF replaces a borate's OH, and 6 (47%) off on average for the rest.", "smiles": "OO + O[SiH2][AsH2] >> O + O[SiH2]O[AsH2]", "free_energy_at_25_C_kJ_per_mol": {"ωB97M-V": -388.3, "PBE0-D3(BJ)": -366.6, "r²SCAN-D4": -374.9, "LC-ωPBE-D3(BJ)": -379.4, "CCSD(T)": -392.7, "ωB97M-V in C-PCM": -381.3}, "energy_without_thermal_terms_by_ωB97M-V_kJ_per_mol": -403.8}, "other_saddles_or_held_points": {"about": "These are the structures' own B3LYP-D4 energies, with no thermal terms, above the reactants' complex. None is on the paths above.", "list": [{"between": ["intermediate 3", "an intermediate with the bond broken and a new group on the centre"], "is_a_saddle": false, "energy_kJ_per_mol": 73.0, "changing_bonds_ang": ["Si–As 3.47"]}, {"between": ["the reactants' complex", "an intermediate with the bond whole, after the oxidant has split"], "is_a_saddle": true, "energy_kJ_per_mol": 81.3, "changing_bonds_ang": ["As–O 2.39", "O–O 1.74"]}, {"between": ["the products' complex", "intermediate 3"], "is_a_saddle": true, "energy_kJ_per_mol": 83.6, "changing_bonds_ang": ["Si–As 2.66", "As–O 2.73", "O–O 1.63"]}, {"between": ["the products' complex", "intermediate 1"], "is_a_saddle": true, "energy_kJ_per_mol": 84.1, "changing_bonds_ang": ["Si–As 2.73", "As–O 2.72", "O–O 1.67"]}, {"between": ["the reactants' complex", "the products' complex"], "is_a_saddle": true, "energy_kJ_per_mol": 86.0, "changing_bonds_ang": ["Si–As 2.54", "Si–O 1.79", "As–O 2.70", "O–O 1.67", "O–H 1.50", "F–H 0.99"]}]}, "starts_in_the_search": 10231, "series": ["SiH₂(OH) bound to a dopant, in which what changes is the group that leaves", "SiH₂(OH)–AsH₂ with each etchant"], "structures_ang": {"the separate cluster": ["O -0.643 0.157 1.534", "Si -0.761 0.339 -0.118", "As 1.219 -0.132 -1.340", "H -0.331 -0.695 1.877", "H -1.839 -0.531 -0.658", "H -1.136 1.759 -0.305", "H 2.106 0.590 -0.330", "H 1.386 -1.488 -0.660"], "the reactants' complex": ["O 1.613 1.232 -0.411", "Si 0.742 1.366 -1.808", "As -1.597 1.336 -1.361", "O 0.528 -1.501 2.708", "O -0.597 -0.602 2.611", "F 1.886 -1.048 0.589", "O 0.241 2.000 1.958", "O -1.929 -1.620 0.520", "O 0.270 -2.504 -0.843", "H 1.738 0.305 -0.009", "H 1.032 0.227 -2.721", "H 1.165 2.633 -2.456", "H -1.655 2.808 -0.971", "H -1.943 1.608 -2.823", "H 1.080 -1.278 1.894", "H -1.141 -0.995 1.866", "H -0.058 1.097 2.203", "H 0.747 1.855 1.132", "H -1.176 -1.982 -0.016", "H -2.178 -0.809 0.040", "H 0.940 -1.957 -0.349", "H 0.293 -2.173 -1.754"], "saddle 1": ["O 1.735 0.779 0.123", "Si 1.324 -0.251 1.402", "As 0.882 -2.507 0.800", "O -1.480 -0.955 -1.869", "O -0.252 -1.149 -2.607", "F -0.703 -0.019 0.410", "O 0.703 1.359 -2.324", "O -1.300 2.433 -0.476", "O -2.652 -0.641 2.091", "H 2.683 0.982 0.101", "H 2.685 -0.370 2.042", "H 0.520 0.384 2.469", "H -0.404 -2.623 1.604", "H 1.741 -3.101 1.914", "H -1.162 -0.657 -0.967", "H 0.120 -0.227 -2.654", "H 1.428 1.670 -2.887", "H 1.112 1.167 -1.442", "H -1.109 1.554 -0.071", "H -0.739 2.417 -1.271", "H -1.924 -0.395 1.468", "H -3.207 0.151 2.144"], "intermediate 1": ["O -1.063 0.233 0.026", "Si -0.657 1.329 1.253", "As 1.759 1.552 0.303", "O 2.963 -1.488 -0.213", "O 1.901 -2.000 -1.041", "F -2.208 1.083 1.982", "O 0.362 -0.034 -2.299", "O -3.642 -0.441 -0.630", "O -0.192 -2.357 0.587", "H -0.514 0.224 -0.798", "H 0.029 0.833 2.478", "H -0.915 2.778 1.053", "H 2.258 2.602 1.295", "H 1.628 2.549 -0.848", "H 2.725 -0.524 -0.100", "H 1.171 -2.204 -0.385", "H 0.880 0.767 -2.468", "H 1.014 -0.683 -1.948", "H -2.732 -0.175 -0.353", "H -4.209 -0.166 0.104", "H -0.591 -1.463 0.475", "H 0.033 -2.418 1.528"], "saddle 2": ["O -1.839 0.635 0.234", "Si -1.645 1.157 1.786", "As 1.364 0.556 1.317", "O 1.778 -2.442 0.085", "O 1.043 -2.259 -1.143", "F -3.241 1.316 2.232", "O 1.847 0.180 -2.166", "O -0.420 1.651 -1.762", "O -1.494 -2.039 -0.348", "H -1.266 1.015 -0.495", "H -1.237 0.123 2.749", "H -1.176 2.541 1.953", "H 2.021 0.738 2.690", "H 2.260 1.617 0.665", "H 1.791 -1.510 0.488", "H 0.089 -2.201 -0.838", "H 2.402 0.529 -1.449", "H 1.568 -0.707 -1.832", "H 0.399 1.121 -1.950", "H -0.938 1.618 -2.580", "H -1.649 -1.095 -0.100", "H -1.658 -2.543 0.464"], "intermediate 2": ["O -1.646 0.533 0.290", "Si -1.891 1.332 1.688", "As 1.626 0.238 1.691", "O 1.901 -2.484 -0.151", "O 1.067 -2.258 -1.308", "F -3.424 1.900 1.683", "O 1.772 0.357 -1.886", "O -0.587 1.695 -1.787", "O -1.374 -2.149 -0.232", "H -1.265 0.999 -0.523", "H -1.845 0.385 2.812", "H -1.049 2.532 1.821", "H 3.015 0.392 2.326", "H 1.822 1.494 0.831", "H 1.883 -1.594 0.342", "H 0.141 -2.254 -0.923", "H 2.047 0.548 -0.967", "H 1.498 -0.588 -1.825", "H 0.278 1.217 -1.907", "H -1.089 1.535 -2.601", "H -1.495 -1.200 0.016", "H -1.386 -2.631 0.609"], "saddle 3": ["O 1.401 -0.030 -1.447", "Si 1.590 1.233 -2.454", "As -1.985 2.675 0.478", "O -1.636 -1.720 0.931", "O -1.654 -0.106 1.236", "F 0.808 2.532 -1.863", "O -0.726 -1.523 -1.596", "O 0.788 -2.299 2.171", "O 1.152 0.281 1.352", "H 0.584 -0.626 -1.518", "H 0.998 0.980 -3.782", "H 3.015 1.604 -2.484", "H -2.748 2.892 1.789", "H -0.641 2.978 1.146", "H -0.819 -1.956 1.441", "H -1.905 0.322 0.379", "H -0.540 -2.410 -1.940", "H -1.075 -1.662 -0.672", "H 1.084 -1.381 1.949", "H 0.761 -2.329 3.139", "H 0.170 0.337 1.346", "H 1.375 0.207 0.400"], "the products' complex": ["O -1.140 1.461 -0.117", "Si -0.165 1.266 -1.419", "As -0.757 -1.658 -2.518", "O -0.341 -1.348 2.183", "O 0.226 -0.314 -1.691", "F -0.077 1.291 2.145", "O 1.803 -1.467 0.318", "O -2.613 -0.926 0.603", "O 2.443 0.913 1.622", "H -0.716 1.417 0.811", "H 1.122 1.968 -1.206", "H -0.905 1.791 -2.588", "H -0.401 -1.234 -3.946", "H -2.081 -0.892 -2.569", "H 0.378 -1.567 1.550", "H -0.261 -0.364 2.268", "H 2.145 -0.648 0.748", "H 1.280 -1.126 -0.440", "H -1.862 -1.208 1.175", "H -2.288 -0.079 0.241", "H 1.490 1.125 1.834", "H 2.720 1.598 0.995"], "saddle 4": ["O 3.048 -0.535 -1.064", "Si 1.669 0.155 -0.310", "As 1.433 2.197 -1.532", "O -0.190 0.842 0.830", "O -1.298 1.408 0.086", "F 0.227 2.457 2.484", "O -1.113 -1.381 2.006", "O -2.041 -0.460 -1.724", "O -2.056 -2.704 -0.172", "H 3.857 -0.003 -1.028", "H 2.073 0.210 1.118", "H 0.719 -0.911 -0.685", "H 2.942 2.401 -1.641", "H 1.309 3.102 -0.315", "H 0.031 1.690 1.680", "H -1.531 0.687 -0.561", "H -0.786 -0.526 1.608", "H -1.823 -1.125 2.614", "H -1.346 -0.540 -2.396", "H -2.026 -1.323 -1.235", "H -1.386 -3.359 -0.419", "H -1.710 -2.280 0.656"], "intermediate 3": ["O -0.525 -0.694 1.402", "Si 0.872 -1.500 0.840", "As 1.861 -1.775 3.192", "O 0.396 -1.227 -0.883", "O -0.824 -1.912 -1.284", "F -2.499 0.187 -1.672", "O -1.660 1.368 0.186", "O 1.065 0.826 -2.491", "O 0.362 2.820 -0.786", "H -0.573 -0.653 2.369", "H 2.102 -0.745 0.450", "H 0.791 -2.983 0.711", "H 0.596 -2.210 3.939", "H 1.738 -0.326 3.671", "H 0.798 0.047 -1.931", "H -1.450 -1.163 -1.432", "H -0.928 1.968 -0.138", "H -2.129 0.772 -0.820", "H -1.207 0.635 0.696", "H 0.480 0.794 -3.263", "H 0.650 2.164 -1.475", "H 0.084 3.607 -1.279"], "saddle 5": ["O 0.009 -0.582 1.197", "Si 0.208 -2.046 0.147", "As 0.760 -0.676 -1.772", "O 0.584 -3.637 -0.706", "O -0.408 -4.017 -1.699", "F -1.335 3.088 -0.040", "O 1.847 1.095 1.179", "O 0.911 3.291 0.794", "O -2.328 0.825 0.691", "H -0.832 -0.092 1.028", "H 1.377 -2.457 0.982", "H -1.213 -2.456 0.351", "H 0.311 -1.603 -2.902", "H -0.548 0.106 -1.779", "H 0.880 3.773 1.635", "H -0.259 -3.374 -2.419", "H 1.385 2.171 0.995", "H 2.396 0.878 0.406", "H 1.057 0.371 1.191", "H -0.093 3.212 0.435", "H -1.973 1.707 0.375", "H -2.736 0.423 -0.089"], "intermediate 4": ["O -0.061 -0.465 0.958", "Si 0.260 -2.089 -0.196", "As 1.446 -0.700 -1.752", "O 0.565 -3.677 -0.963", "O -0.232 -3.873 -2.161", "F -1.636 1.294 0.126", "O 2.059 1.217 1.208", "O 0.359 2.960 -0.034", "O -2.999 2.216 2.157", "H -0.737 0.214 0.602", "H 1.065 -2.570 0.954", "H -1.219 -2.169 -0.240", "H 1.157 -1.534 -2.995", "H 0.286 0.252 -2.012", "H 0.134 3.746 0.486", "H 0.356 -3.553 -2.869", "H 1.528 1.927 0.763", "H 2.659 0.894 0.518", "H 0.755 0.073 1.149", "H -0.450 2.376 0.008", "H -2.480 1.842 1.395", "H -2.815 1.620 2.898"], "saddle 6": ["O -1.854 -1.114 -0.578", "Si -1.664 0.643 -0.781", "As -1.026 3.131 -0.853", "O -0.992 -0.425 1.743", "O -0.963 0.882 0.761", "F -0.561 -2.586 -1.890", "O 1.639 1.682 1.635", "O 1.676 -1.116 1.439", "O 1.892 -1.684 -1.210", "H -1.681 -1.320 0.373", "H -3.102 0.980 -0.932", "H -0.947 0.507 -2.081", "H -1.191 3.665 0.567", "H 0.492 3.039 -0.747", "H -0.035 -0.678 1.686", "H 1.788 -1.361 0.483", "H 0.734 1.660 1.264", "H -1.169 -1.912 -1.291", "H 1.862 0.729 1.671", "H 2.061 -1.842 1.952", "H 2.021 -0.857 -1.700", "H 1.018 -2.023 -1.511"]}, "run_times": ["search by a learned potential (OrbMol-v2) plus a model of solvation, 4 runs (14 to 22 atoms): 145 to 1,209 s each on 16 vCPUs (AMD EPYC, Intel Xeon).", "convergence of saddles, with the descents to their ends, by B3LYP-D4 in C-PCM water, in PySCF, 11 runs (22 atoms): 375 to 820 s each on 8 vCPUs (AMD EPYC, Intel Xeon).", "relaxation of the lowest candidates by B3LYP-D4 in C-PCM water, in PySCF, 8 runs (22 atoms): 119 to 422 s each on 8 vCPUs (AMD EPYC, Intel Xeon).", "search by a learned potential (OrbMol-v2) plus a model of solvation (22 atoms): 390 s on 32 vCPUs (AMD EPYC).", "vibrations by B3LYP-D4 in C-PCM water, in PySCF, 12 runs (22 atoms): 437 to 1,184 s each on 16 vCPUs (AMD EPYC, Intel Xeon).", "def2-TZVPD single points in PySCF, in four functionals in SMD water, and in ωB97M-V also in C-PCM and a vacuum, 22 runs (3 to 22 atoms): 18 to 879 s each on 4 vCPUs (AMD EPYC, Intel Xeon).", "relaxed scan of a bond by B3LYP-D4 in C-PCM water, in PySCF (22 atoms): 966 s on 8 vCPUs (Intel Xeon).", "search by a learned potential (OrbMol-v2) plus a model of solvation, 4 runs (3 to 9 atoms): 10 to 171 s each on 4 vCPUs (AMD EPYC).", "relaxation of the lowest candidates by B3LYP-D4 in C-PCM water, in PySCF, 5 runs (3 to 14 atoms): 17 to 152 s each on 4 vCPUs (AMD EPYC, Intel Xeon).", "vibrations by B3LYP-D4 in C-PCM water, in PySCF, 5 runs (3 to 14 atoms): 7 to 247 s each on 4 vCPUs (AMD EPYC, Intel Xeon)."]}